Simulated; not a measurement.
{"formula": "MgIr3Al2", "space_group": "Cmmm", "property": "Mössbauer parameters", "of": {"nucleus": "193Ir"}, "method": {"name": "r²SCAN", "program": "our DFT code", "known_error": "These runs use's own PAW data, which differ from the ground state's."}, "notes": ["Spin–orbit coupling is left out, which can move the gradients at and beside Ir. In our tests it moved some heavy elements' by next to nothing, and Bi's in Bi₂Se₃ by over half."], "values": {"sites": {"Ir1": {"isomer_shift_mm_per_s": -0.32, "quadrupole_splitting_mm_per_s": -0.88, "Vzz_1e21_V_per_m2": -5.67, "asymmetry": 0.1, "Vzz_axis": "along c"}, "Ir2": {"isomer_shift_mm_per_s": -0.43, "quadrupole_splitting_mm_per_s": 0.27, "Vzz_1e21_V_per_m2": 1.75, "asymmetry": 0.34, "Vzz_axis": "along c"}}, "mean_isomer_shift_mm_per_s": -0.39}, "structure": {"cell": {"a": 4.278, "b": 12.787, "c": 3.01}, "sites": [["Mg", "2a", 0, 0, 0], ["Ir", "2c", 0.5, 0, 0.5], ["Ir", "4j", 0, 0.1719, 0.5], ["Al", "4i", 0, 0.3357, 0]], "relaxed_in": "r²SCAN", "starting_structure": "a guess, made by putting other elements into another crystal's structure, and relaxing or resizing it with learned potentials"}, "ground_state": {"method": "r²SCAN", "program": "our DFT code", "energy_above_hull_meV_per_atom": 0, "magnetic_order": "none"}, "notes_on_the_results": {"notes": ["The parameters are for atoms at rest. Velocities are for the γ ray of 73 keV. The splitting has the sign of eQVzz, for the ground level's tabulated quadrupole moment Q of +751 mb (Stone, IAEA, INDC(NDS)-0833, 2021). A site's number counts its element's sites in the structure's order.", "By Löwdin's projections in our DFT code, Ir1's d orbitals hold 8.37 electrons, and dxy + dx²−y² − (dxz + dyz)/2 − dz² is +0.01, with z along the axis of Vzz; Ir2's d orbitals hold 8.27 electrons, and dxy + dx²−y² − (dxz + dyz)/2 − dz² is +0.01, with z along the axis of Vzz. These counts move charge from anions to cations, so they compare only between sites with like neighbours, and to about 0.03 electron. A positive imbalance makes Vzz more positive, but uneven p orbitals, which aren't counted, often outweigh it.", "The isomer shift is against Ir metal, from the density at the nucleus by a straight line that is fitted to the measured shifts of 7 sites. So few sites make the known error itself unsure, and five of them are complex ions, which we calculated in salts of our own choice.", "The remaining notes are on the crystal's structure and ground state.", "An estimate puts this formula's other structure higher. It rests on a stored DFT result in ABINIT's r²SCAN, shifted by a fit to the scale of our DFT code's r²SCAN. Only the shift depends on a structure that a learned potential relaxed."]}, "run_times": {"this_property": ["Our DFT code, r²SCAN single point with electric field gradients (6 atoms, 4,800 k-points): 81 s on 4 vCPUs (Intel Xeon).", "Our DFT code, r²SCAN single point with electric field gradients on a coarser k-mesh as a check (6 atoms, 2,304 k-points): 50 s on 4 vCPUs (Intel Xeon).", "Our DFT code, r²SCAN single point (6 atoms, 1,080 k-points): 17 s on 4 vCPUs (AMD EPYC).", "Together these used 9.9 vCPU-minutes."]}}